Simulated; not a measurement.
{"material": "amorphous SiO₂/largely crystalline HfO₂ with an oxide layer of 50% Bi and 50% Sn, at 3.6×10¹⁴ cations/cm²", "family": "thinner and thicker dipole layers between amorphous silica and largely crystalline hafnia", "design": {"dopant": "Bi", "codopant": "Sn", "share": 50, "cations": 4}, "added_cations_1e14_per_cm2": {"Bi": 1.81, "Sn": 1.81}, "method": "Learned potentials made this structure. NEP89 quenched the two films, and PET-MAD relaxed them, and then, with every mass set to 25 u, melted the middle of the stack at 5000 K, held it at 3200 K for 4.5 ps, cooled it to 1400 K in 9 ps and then to 100 K, and relaxed it. r²SCAN at 500 eV (PAW, Γ point, dipole correction) then relaxed it for up to 12 steps, towards 0.12 eV/Å. Atoms tagged 0 stayed where the potentials put them, and those tagged 2 moved as one body. The undoped stacks' and crystalline oxides' values were calculated beforehand in the DFT code, with the same PAW files. A threshold shift is the vacuum step of a blank, which is the same stack with a layer of HfO₂, less this stack's. The blank's layer has as many cations as this one. What HSE06 adds to the blank is taken from a blank with eight. No cell was tested for whether bonds still join the silica to the hafnia.", "check_against_measurements": "At this dose the method failed its check. With La, Al and Y, mean shifts from the blank were 0.165 V off, where predicting no shift gives 0.166, though the three came out in the measured order. From the stack with no layer, which wasn't the check's zero, they were 0.05 V off. The measured values were interpolated or scaled from other doses, and the other elements and quantities are unchecked at this one. No measured shift was compared for Bi. No measured shift was compared for Sn.", "limits": "There is no silicon channel, gate metal or fixed charge, and the layer was put at the interface by hand. The potentials have no explicit long-range electrostatics. PET-MAD's energies favour large dipoles more than r²SCAN's do, so it probably exaggerates differences between layers. The slab's free faces can set its gap. The melt's height is fixed by an assumed volume for each oxide, which the added thickness mostly repeats.", "note": "This is one small glass. Its step scatters from glass to glass by 0.6 to 1.2 V, depending on the layer, so only the mean of many is a prediction. A state's shares are as the DFT code divides it among the atoms, and another division would give other shares.", "zero_of_the_shifts": "The blank only adds HfO₂ to HfO₂, which should shift nothing, yet its vacuum step lies 0.21 ± 0.05 V from that of the stack with no layer, for an unknown cause. So the zero of these shifts is unsure by about that much, and those from the blank were mostly more negative than the measured ones. This layer's mean shift is negative from the blank and positive from the stack with no layer, so the calculation doesn't show which way it moves a threshold.", "threshold_shift_of_all_cells_V": {"mean": -0.192, "standard_error": 0.061, "cells": 123, "mean_from_the_stack_with_no_layer": 0.01}, "r2SCAN": {"vacuum_step_hafnia_less_silica_eV": -1.117, "slab_gap_eV": 4.245, "highest_filled_state_shares": {"O": 0.89, "Si": 0.01, "Hf": 0.02, "Sn": 0.01, "Bi": 0.07}, "lowest_empty_state_shares": {"O": 0.52, "Si": 0.37, "Hf": 0.06, "Sn": 0.04, "Bi": 0.01}, "threshold_shift_V": 0.603, "largest_force_left_eV_per_angstrom": 0.086, "dopants": {"Bi": {"effective_coordination_number": 4.38, "oxygen_bond_angstrom": 2.265, "share_of_its_oxygens_on_Si": 0.56, "share_of_its_oxygens_on_Hf": 0.33}, "Sn": {"effective_coordination_number": 5.33, "oxygen_bond_angstrom": 2.056, "share_of_its_oxygens_on_Si": 0.33, "share_of_its_oxygens_on_Hf": 0.58}}, "Si_O_Si_bridges": 43, "oxygens_on_one_Si": 10, "O_O_bonds": 0}, "structure_from_the_learned_potentials": {"cell_angstrom": [10.5, 10.5, 28.0], "elements": "O O O Si O O Si O O Si Si Si O O Si Si O Si O Si O Si Si Si O O Si O Si O O O Si Si O O Si O O Si O O Si O O O O O O O O O O Si O Si Si O O Si O O O O O O O O Si O O O O Hf Hf O O O O O O O O Hf Hf O O Hf O O O Hf O O O O Hf Hf O O O O Hf O Hf O O O Hf O Hf Hf O O O O O Hf Hf Hf O O O Hf Hf O O Hf O Hf O O O Hf O Hf O O O O Hf O Hf O O Sn Bi O O O Sn Bi O O O", "tags": "01101111001111000100001000001101110101111011110100001100111001111000101021211221222121121211111111222211122221221211122112212211122222112112221111111111111", "positions_angstrom": [[9.99, 1.163, 5.303], [9.96, 9.365, 18.62], [5.066, 6.614, 10.657], [6.334, 0.602, 7.093], [10.407, 8.399, 9.253], [6.792, 4.46, 10.552], [1.53, 2.404, 11.612], [2.209, 9.646, 10.238], [8.33, 4.993, 7.796], [7.31, 4.896, 9.06], [0.788, 1.7, 8.971], [5.882, 7.532, 9.583], [7.748, 8.427, 14.449], [0.803, 2.789, 10.208], [10.016, 8.405, 7.684], [2.273, 7.023, 6.913], [2.165, 5.665, 6.015], [9.144, 5.207, 13.771], [5.89, 4.426, 8.379], [10.462, 2.546, 6.092], [2.137, 4.033, 8.085], [7.879, 7.685, 5.87], [6.378, 3.864, 13.316], [8.198, 4.75, 6.179], [9.816, 9.944, 7.183], [5.176, 10.099, 6.541], [4.969, 8.501, 6.763], [7.59, 0.715, 6.075], [7.125, 1.009, 12.455], [7.106, 6.563, 9.172], [8.616, 7.689, 7.308], [5.468, 9.793, 15.71], [1.266, 5.419, 12.127], [0.538, 9.528, 10.252], [2.608, 6.528, 8.438], [7.566, 5.001, 13.416], [9.007, 10.452, 5.858], [2.244, 6.246, 13.082], [3.838, 4.508, 10.089], [6.278, 10.367, 9.916], [2.754, 3.867, 17.191], [3.49, 7.952, 6.319], [5.19, 5.004, 10.898], [5.871, 0.1, 12.936], [0.018, 0.455, 9.655], [7.246, 0.729, 10.863], [8.546, 9.016, 5.106], [9.623, 3.775, 14.38], [6.987, 0.029, 8.458], [0.841, 7.789, 6.962], [8.214, 6.169, 5.336], [1.482, 3.083, 5.732], [10.17, 5.556, 12.53], [8.81, 7.792, 15.492], [6.249, 7.796, 6.025], [5.566, 3.624, 6.98], [2.52, 5.135, 9.3], [1.678, 3.825, 12.459], [2.35, 1.231, 8.72], [2.477, 4.132, 6.5], [10.492, 2.224, 7.675], [0.686, 1.663, 12.769], [6.376, 8.828, 10.422], [4.692, 0.304, 9.838], [5.144, 4.561, 12.463], [5.664, 2.043, 7.293], [4.088, 3.887, 6.352], [4.992, 8.235, 8.352], [3.094, 0.508, 10.003], [6.736, 4.058, 5.932], [1.476, 5.52, 10.509], [9.41, 3.754, 5.749], [3.536, 0.379, 20.88], [8.708, 0.493, 18.701], [2.124, 5.636, 21.365], [4.914, 5.693, 18.995], [2.254, 8.864, 19.139], [8.745, 2.137, 22.844], [8.747, 9.133, 22.846], [2.427, 5.659, 19.139], [1.009, 0.386, 21.079], [6.26, 3.887, 21.08], [0.687, 9.137, 22.891], [6.139, 5.439, 17.34], [10.041, 0.385, 22.472], [1.43, 5.011, 15.364], [6.946, 2.601, 12.506], [2.125, 9.135, 21.365], [2.905, 2.566, 14.666], [8.746, 5.637, 22.847], [10.464, 4.384, 18.399], [8.654, 3.771, 18.664], [1.936, 10.406, 17.026], [2.862, 1.547, 11.263], [4.3, 1.392, 17.174], [4.396, 7.693, 14.091], [3.796, 7.42, 18.678], [6.252, 9.21, 17.396], [8.788, 7.38, 20.887], [3.495, 9.133, 22.838], [8.789, 0.381, 20.889], [0.686, 2.136, 22.893], [3.223, 0.393, 18.452], [7.497, 9.078, 19.211], [1.288, 5.328, 17.4], [6.261, 0.388, 21.079], [3.535, 3.883, 20.882], [1.007, 3.886, 21.077], [4.788, 7.386, 22.466], [2.532, 7.202, 16.8], [7.376, 9.137, 21.372], [2.123, 2.137, 21.364], [8.414, 0.67, 13.397], [5.934, 2.136, 22.893], [5.92, 3.218, 14.723], [7.57, 2.121, 19.342], [10.484, 1.528, 15.289], [4.788, 0.385, 22.465], [10.041, 3.885, 22.471], [3.207, 6.372, 14.895], [2.618, 2.154, 19.301], [1.01, 7.385, 21.079], [6.262, 7.387, 21.081], [3.76, 3.907, 18.872], [4.788, 3.885, 22.466], [5.935, 5.635, 22.894], [5.387, 3.626, 17.731], [4.308, 2.978, 15.949], [0.003, 9.282, 11.724], [7.375, 2.137, 21.371], [3.493, 2.134, 22.835], [3.495, 5.637, 22.836], [0.688, 5.634, 22.891], [10.04, 7.385, 22.471], [10.153, 8.682, 15.739], [8.863, 7.527, 18.803], [3.537, 7.381, 20.88], [4.608, 5.239, 15.753], [7.723, 5.743, 19.092], [8.786, 3.884, 20.889], [7.376, 5.636, 21.373], [5.935, 9.138, 22.893], [5.867, 8.986, 14.057], [7.676, 0.161, 17.063], [9.237, 6.343, 14.918], [1.042, 3.079, 14.541], [10.367, 10.318, 13.607], [0.08, 6.985, 17.885], [7.948, 7.647, 16.923], [7.817, 4.291, 16.919], [0.971, 8.767, 17.39], [8.468, 2.116, 15.729], [4.692, 9.384, 18.638], [9.466, 2.058, 17.714], [5.375, 7.37, 17.267]]}, "structure_after_r2SCAN": {"cell_angstrom": [10.5, 10.5, 28.0], "elements": "O O O Si O O Si O O Si Si Si O O Si Si O Si O Si O Si Si Si O O Si O Si O O O Si Si O O Si O O Si O O Si O O O O O O O O O O Si O Si Si O O Si O O O O O O O O Si O O O O Hf Hf O O O O O O O O Hf Hf O O Hf O O O Hf O O O O Hf Hf O O O O Hf O Hf O O O Hf O Hf Hf O O O O O Hf Hf Hf O O O Hf Hf O O Hf O Hf O O O Hf O Hf O O O O Hf O Hf O O Sn Bi O O O Sn Bi O O O", "tags": "01101111001111000100001000001101110101111011110100001100111001111000101021211221222121121211111111222211122221221211122112212211122222112112221111111111111", "positions_angstrom": [[9.99, 1.163, 5.303], [9.782, 9.215, 18.529], [5.082, 6.58, 10.67], [6.334, 0.602, 7.093], [10.403, 8.377, 9.25], [6.803, 4.436, 10.545], [1.505, 2.385, 11.582], [2.252, 9.612, 10.167], [8.33, 4.993, 7.796], [7.31, 4.896, 9.06], [0.8, 1.682, 8.954], [5.873, 7.519, 9.586], [7.612, 8.237, 14.304], [0.79, 2.776, 10.179], [10.016, 8.405, 7.684], [2.273, 7.023, 6.913], [2.165, 5.665, 6.015], [9.06, 5.11, 13.728], [5.89, 4.426, 8.379], [10.462, 2.546, 6.092], [2.137, 4.033, 8.085], [7.879, 7.685, 5.87], [6.338, 3.75, 13.294], [8.198, 4.75, 6.179], [9.816, 9.944, 7.183], [5.176, 10.099, 6.541], [4.969, 8.501, 6.763], [7.59, 0.715, 6.075], [7.19, 0.916, 12.439], [7.101, 6.562, 9.168], [8.616, 7.689, 7.308], [5.347, 9.615, 15.553], [1.169, 5.383, 12.082], [0.583, 9.493, 10.228], [2.608, 6.528, 8.438], [7.467, 4.941, 13.428], [9.007, 10.452, 5.858], [2.1, 6.262, 13.029], [3.815, 4.51, 10.074], [6.286, 10.362, 9.918], [2.58, 3.7, 17.059], [3.49, 7.952, 6.319], [5.187, 4.958, 10.875], [5.894, 0.05, 12.878], [0.059, 0.424, 9.642], [7.293, 0.704, 10.837], [8.546, 9.016, 5.106], [9.531, 3.667, 14.309], [6.987, 0.029, 8.458], [0.841, 7.789, 6.962], [8.214, 6.169, 5.336], [1.482, 3.083, 5.732], [10.066, 5.463, 12.47], [8.672, 7.68, 15.39], [6.249, 7.796, 6.025], [5.566, 3.624, 6.98], [2.499, 5.134, 9.292], [1.638, 3.806, 12.423], [2.365, 1.234, 8.693], [2.477, 4.132, 6.5], [10.492, 2.224, 7.675], [0.627, 1.638, 12.711], [6.353, 8.82, 10.426], [4.708, 0.323, 9.836], [5.115, 4.415, 12.406], [5.664, 2.043, 7.293], [4.088, 3.887, 6.352], [4.992, 8.235, 8.352], [3.105, 0.5, 9.974], [6.736, 4.058, 5.932], [1.414, 5.489, 10.469], [9.41, 3.754, 5.749], [3.338, 0.22, 20.763], [8.517, 0.339, 18.598], [1.926, 5.477, 21.248], [4.717, 5.545, 18.887], [2.07, 8.723, 19.031], [8.546, 1.979, 22.727], [8.548, 8.974, 22.728], [2.227, 5.498, 19.02], [0.81, 0.228, 20.962], [6.062, 3.729, 20.963], [0.488, 8.978, 22.774], [5.955, 5.273, 17.246], [9.842, 0.227, 22.355], [1.326, 4.901, 15.237], [7.067, 2.518, 12.56], [1.926, 8.977, 21.248], [2.806, 2.414, 14.547], [8.547, 5.479, 22.73], [10.274, 4.246, 18.208], [8.478, 3.614, 18.555], [1.802, 10.23, 16.881], [2.831, 1.515, 11.244], [4.167, 1.194, 17.066], [4.324, 7.54, 13.99], [3.634, 7.28, 18.573], [6.076, 9.071, 17.271], [8.59, 7.222, 20.77], [3.296, 8.975, 22.721], [8.59, 0.223, 20.771], [0.488, 1.978, 22.775], [3.052, 0.244, 18.338], [7.312, 8.917, 19.092], [1.127, 5.199, 17.269], [6.062, 0.23, 20.962], [3.337, 3.724, 20.764], [0.809, 3.727, 20.96], [4.59, 7.227, 22.349], [2.39, 7.072, 16.698], [7.178, 8.978, 21.255], [1.924, 1.978, 21.247], [8.469, 0.478, 13.351], [5.736, 1.978, 22.776], [5.805, 3.078, 14.66], [7.376, 1.965, 19.222], [10.44, 1.456, 15.266], [4.589, 0.226, 22.348], [9.842, 3.727, 22.354], [3.106, 6.276, 14.816], [2.427, 1.998, 19.174], [0.811, 7.227, 20.961], [6.063, 7.229, 20.964], [3.549, 3.762, 18.76], [4.59, 3.727, 22.348], [5.736, 5.477, 22.776], [5.193, 3.465, 17.654], [4.184, 2.801, 15.861], [0.096, 9.236, 11.713], [7.176, 1.978, 21.254], [3.295, 1.976, 22.718], [3.297, 5.479, 22.719], [0.49, 5.476, 22.774], [9.842, 7.226, 22.354], [9.976, 8.625, 15.64], [8.677, 7.375, 18.685], [3.339, 7.223, 20.763], [4.463, 5.083, 15.669], [7.542, 5.585, 18.976], [8.587, 3.726, 20.771], [7.177, 5.478, 21.256], [5.736, 8.98, 22.776], [5.776, 8.857, 13.896], [7.507, 0.021, 16.944], [9.193, 6.237, 14.882], [0.961, 2.993, 14.467], [10.465, 10.238, 13.6], [-0.093, 6.856, 17.762], [7.796, 7.537, 16.804], [7.631, 4.107, 16.819], [0.792, 8.638, 17.298], [8.39, 1.969, 15.635], [4.512, 9.229, 18.519], [9.324, 1.891, 17.647], [5.228, 7.22, 17.179]]}, "run_times": ["melt and quench of 2 cells with the learned potential PET-MAD, 64 runs (155 atoms): 1,879 to 5,284 s each on 4 vCPUs (AMD EPYC, Intel Xeon).", "r²SCAN relaxation, 128 runs (155 atoms): 81 to 1,087 s each on 16 vCPUs (AMD EPYC, Intel Xeon).", "HSE06 single point, 4 runs (155 atoms): 502 to 830 s each on 16 vCPUs (AMD EPYC, Intel Xeon)."]}